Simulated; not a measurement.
{"material": "amorphous C₄₂H₃₆Si₂₂ at 2.080 g/cm³", "family": "covalent amorphous films", "design": {"base": "C", "second": "Si", "second_percent": 22, "third": "H", "third_percent": 36, "fourth": null, "fourth_percent": 0, "packing": 89}, "nominal_atomic_percent": {"C": 42.0, "H": 36.0, "Si": 22.0}, "method": "One cell of this glass, which learned potentials quenched from the melt and DFT then relaxed. One cell's values scatter about the glass's. Springs hindered gas molecules from forming while it was hot, and where there is Si they also hinder any O from bonding to C or H. The density is an input. So fast a quench leaves far more dangling bonds than a real film has, and the composition may really crystallise or unmix. VASP then calculated the cells in r²SCAN+rVV10 at one k-point, without spin. A cell counts as relaxed if no force is over 0.15 eV/Å. A learned potential proposes how the ions follow a strain or a field, and directions in which it slides are pinned. That can leave one cell's modulus a fifth too high. The moduli are Voigt's averages, an upper bound. Neighbours are counted within 0.4 Å of the sum of their covalent radii but not across four-membered rings, and their means are over the atoms other than hydrogen. The mean bond length averages each kind of bond's median, and leaves out bonds to hydrogen. The formation energy is from the elements' crystals and molecules, whose runs had their own cutoff and k-meshes, with no correction. The electrons' responses are plain r²SCAN's. The spectrum is of independent electrons on a finer mesh, with the empty bands raised by HSE06's shift. The index is at 633 nm, from ε∞ in a finite field, with that spectrum's dispersion. A defect's absorption can pull a cell's index below √ε∞.", "check_against_measurements": {"summary": "Against measurements on deposited films, at their measured densities, this method's mean error, and its root-mean-square error in a change, were: Young's modulus 15% high and 31% (9 cases, and 4 with no value); index 31% high and 76% (10 cases, and 7 with no value); dielectric constant κ 4% low and 23% (13 cases, and 1 with no value). Over amorphous materials of all sorts, they were 1% high and 2% for 50 bond lengths, and 1% high and 13% for 53 coordination numbers. The index did no better than predicting no change. No formation energy or thermal conductivity was compared.", "properties": {"Young's modulus": {"bar": "missed, with an error in a change of 31%, against a bar of 22% and 143% for predicting no change", "least_change_taken_as_resolved": "37%"}, "dielectric constant κ": {"bar": "missed, with an error in a change of 23%, against a bar of 15% and 40% for predicting no change", "least_change_taken_as_resolved": "27%"}, "mean bond length": {"bar": "missed, with an error in a change of 2.7% among films, against a bar of 2% and 22% for predicting no change", "least_change_taken_as_resolved": "4%"}, "mean coordination number": {"bar": "missed, with an error in a change of 13% (15% among films), against a bar of 10% and 69% for predicting no change", "least_change_taken_as_resolved": "17%"}}, "failed": {"refractive index": "an error in a change of 76%, against a bar of 3.5% and 18% for predicting no change"}}, "atoms_in_the_cell": {"C": 56, "H": 48, "Si": 29}, "density_g_per_cm3": 2.08, "youngs_modulus_gpa": 132.454, "mean_coordination": 3.953, "mean_bond_length_angstrom": 1.816, "formation_energy_ev_per_atom": 0.043, "pressure_gpa": 1.154, "static_dielectric_constant": 5.813, "refractive_index": 2.182, "bulk_modulus_gpa": 79.825, "shear_modulus_gpa": 54.131, "electronic_dielectric_constant": 4.452, "hse06_gap_between_levels_at_gamma_ev": 2.314, "failures": [], "structure_from_the_learned_potential": {"cubic_cell_side_angstrom": 10.702, "positions_angstrom": {"C": [[0.763, 8.688, 1.66], [9.247, 7.998, 5.386], [4.763, 10.487, 1.047], [7.187, 1.138, 3.785], [10.419, 8.131, 0.738], [4.218, 2.157, 6.444], [1.388, 2.662, 2.92], [6.583, 8.531, 10.491], [9.687, 4.973, 9.665], [4.958, 2.623, 10.102], [0.483, 5.229, 1.952], [0.09, 9.745, 8.363], [10.153, 1.964, 8.233], [4.268, 3.306, 8.969], [6.623, 2.529, 4.215], [8.729, 5.248, 3.693], [7.331, 2.867, 7.18], [6.552, 1.347, 1.418], [4.327, 1.708, 2.475], [8.107, 6.913, 8.816], [1.162, 4.966, 4.686], [8.351, 9.231, 5.638], [9.523, 7.179, 1.055], [6.104, 3.397, 3.016], [6.049, 0.328, 6.165], [5.177, 3.242, 0.676], [3.861, 2.053, 7.975], [0.613, 3.174, 0.113], [10.384, 0.363, 3.273], [3.588, 8.647, 9.623], [8.071, 2.625, 10.022], [4.343, 0.783, 8.824], [3.224, 9.873, 6.653], [9.834, 2.503, 4.996], [5.931, 0.531, 0.266], [5.568, 2.464, 1.871], [4.196, 10.282, 3.758], [5.48, 1.341, 9.722], [2.04, 2.619, 0.059], [4.296, 4.453, 0.97], [5.806, 8.629, 7.607], [9.022, 0.138, 0.161], [7.215, 5.327, 0.878], [9.765, 4.633, 6.734], [4.758, 7.396, 1.563], [9.666, 7.972, 3.881], [5.139, 6.234, 9.385], [4.944, 4.343, 3.492], [2.836, 6.546, 7.328], [6.455, 0.45, 2.629], [3.79, 4.668, 2.469], [4.885, 0.276, 2.572], [7.062, 4.4, 7.445], [7.797, 10.683, 8.489], [8.979, 2.826, 2.151], [2.212, 5.757, 10.164]], "H": [[10.677, 0.56, 2.235], [4.191, 2.083, 3.492], [5.371, 5.296, 3.823], [10.493, 8.706, 8.482], [5.422, 7.623, 2.401], [0.087, 4.711, 7.115], [1.216, 6.042, 4.882], [4.608, 9.277, 3.921], [8.695, 7.097, 5.657], [6.922, 10.171, 2.46], [2.499, 6.147, 0.451], [1.482, 7.88, 1.862], [3.558, 2.918, 6.014], [2.769, 2.017, 7.998], [3.754, 7.279, 1.963], [3.139, 10.126, 3.528], [2.145, 1.858, 9.986], [2.089, 0.41, 1.594], [0.514, 1.898, 7.972], [7.125, 7.99, 0.569], [8.968, 10.128, 5.486], [1.881, 7.029, 7.114], [1.066, 9.872, 8.83], [2.65, 9.108, 9.951], [1.666, 4.488, 5.533], [3.557, 6.862, 6.577], [1.618, 1.108, 5.27], [9.608, 10.217, 0.825], [2.983, 8.948, 6.132], [1.332, 9.168, 4.303], [1.33, 9.472, 1.162], [10.128, 8.003, 6.033], [7.476, 3.113, 4.596], [5.456, 8.038, 6.752], [3.814, 0.166, 0.674], [8.747, 8.254, 3.337], [6.913, 4.903, 6.474], [0.215, 9.921, 7.293], [7.665, 9.266, 4.782], [2.69, 5.471, 7.207], [7.089, 0.476, 4.658], [8.078, 5.889, 4.295], [4.513, 3.912, 4.398], [2.286, 10.372, 6.889], [3.507, 0.655, 9.529], [8.801, 7.747, 8.676], [10.477, 8.495, 10.421], [3.711, 5.747, 2.546]], "Si": [[9.993, 4.411, 4.892], [7.143, 1.706, 8.68], [1.894, 4.442, 3.039], [0.662, 1.635, 4.272], [4.833, 8.782, 0.369], [9.854, 3.134, 9.662], [3.092, 4.101, 10.272], [0.173, 9.275, 3.378], [6.402, 7.542, 8.946], [6.868, 3.919, 10.438], [7.356, 10.151, 10.245], [7.734, 4.272, 2.437], [4.302, 9.67, 8.149], [2.536, 1.809, 1.746], [5.667, 4.61, 8.661], [5.388, 5.929, 0.579], [4.329, 0.294, 5.615], [0.004, 3.371, 1.836], [9.555, 0.289, 8.985], [7.09, 9.838, 6.973], [8.971, 1.584, 3.586], [9.25, 2.765, 6.768], [8.689, 5.333, 8.047], [8.566, 6.174, 10.544], [0.543, 5.108, 10.702], [8.28, 1.712, 0.863], [3.358, 6.841, 9.094], [9.875, 6.403, 2.729], [6.047, 2.113, 6.023]]}}, "structure_relaxed_by_dft": {"cubic_cell_side_angstrom": 10.702, "positions_angstrom": {"C": [[0.734, 8.672, 1.631], [9.221, 7.992, 5.372], [4.76, 10.495, 1.06], [7.189, 1.144, 3.793], [10.376, 8.116, 0.724], [4.203, 2.196, 6.471], [1.391, 2.662, 2.907], [6.575, 8.535, 10.488], [9.682, 4.95, 9.647], [4.986, 2.66, 10.135], [0.463, 5.223, 1.932], [0.126, 9.74, 8.356], [10.186, 1.942, 8.227], [4.272, 3.329, 8.965], [6.633, 2.54, 4.215], [8.714, 5.229, 3.688], [7.36, 2.888, 7.16], [6.544, 1.353, 1.425], [4.324, 1.703, 2.495], [8.119, 6.926, 8.812], [1.149, 4.971, 4.659], [8.329, 9.232, 5.627], [9.484, 7.159, 1.063], [6.089, 3.391, 3.022], [6.018, 0.368, 6.246], [5.088, 3.223, 0.714], [3.845, 2.084, 8.008], [0.613, 3.168, 0.109], [10.406, 0.366, 3.278], [3.588, 8.655, 9.627], [8.094, 2.589, 9.999], [4.336, 0.822, 8.857], [3.202, 9.913, 6.669], [9.853, 2.504, 4.992], [5.933, 0.542, 0.27], [5.555, 2.463, 1.888], [4.193, 10.296, 3.791], [5.495, 1.362, 9.731], [2.05, 2.605, 0.054], [4.278, 4.455, 0.994], [5.799, 8.643, 7.612], [9.042, 0.119, 0.169], [7.193, 5.269, 0.848], [9.799, 4.637, 6.727], [4.761, 7.385, 1.565], [9.645, 7.965, 3.869], [5.153, 6.222, 9.392], [4.932, 4.344, 3.504], [2.868, 6.512, 7.321], [6.457, 0.453, 2.639], [3.775, 4.689, 2.483], [4.887, 0.273, 2.591], [7.113, 4.427, 7.41], [7.818, 10.668, 8.478], [8.974, 2.808, 2.144], [2.213, 5.773, 10.154]], "H": [[0.014, 0.562, 2.243], [4.166, 2.081, 3.513], [5.378, 5.296, 3.832], [10.585, 8.682, 8.479], [5.435, 7.624, 2.398], [0.131, 4.724, 7.09], [1.195, 6.052, 4.855], [4.611, 9.293, 3.993], [8.663, 7.086, 5.639], [6.922, 10.166, 2.476], [2.493, 6.154, 0.449], [1.443, 7.855, 1.857], [3.543, 2.962, 6.039], [2.747, 2.044, 8.031], [3.755, 7.273, 1.972], [3.133, 10.125, 3.557], [2.139, 1.843, 9.974], [2.083, 0.381, 1.647], [0.552, 1.871, 7.97], [7.103, 7.994, 0.579], [8.95, 10.134, 5.477], [1.888, 6.951, 7.105], [1.112, 9.912, 8.798], [2.642, 9.103, 9.966], [1.656, 4.482, 5.504], [3.573, 6.851, 6.557], [1.649, 1.125, 5.282], [9.629, 10.224, 0.856], [2.944, 8.979, 6.164], [1.336, 9.096, 4.272], [1.313, 9.446, 1.121], [10.107, 7.995, 6.021], [7.491, 3.134, 4.585], [5.428, 8.059, 6.755], [3.806, 0.172, 0.683], [8.726, 8.234, 3.308], [7.002, 4.929, 6.425], [0.22, 9.927, 7.28], [7.636, 9.267, 4.769], [2.768, 5.423, 7.22], [7.096, 0.49, 4.663], [8.048, 5.861, 4.291], [4.507, 3.907, 4.413], [2.273, 10.432, 6.911], [3.5, 0.681, 9.568], [8.772, 7.803, 8.706], [10.401, 8.492, 10.407], [3.723, 5.773, 2.561]], "Si": [[9.995, 4.408, 4.886], [7.132, 1.689, 8.638], [1.888, 4.449, 3.02], [0.687, 1.64, 4.274], [4.825, 8.785, 0.377], [9.867, 3.105, 9.655], [3.093, 4.101, 10.274], [0.163, 9.266, 3.361], [6.402, 7.545, 8.94], [6.919, 3.895, 10.35], [7.367, 10.146, 10.236], [7.724, 4.24, 2.432], [4.303, 9.704, 8.157], [2.534, 1.791, 1.743], [5.673, 4.612, 8.612], [5.392, 5.914, 0.576], [4.323, 0.329, 5.647], [10.7, 3.35, 1.835], [9.569, 0.266, 8.985], [7.075, 9.848, 6.966], [8.976, 1.586, 3.585], [9.282, 2.761, 6.775], [8.737, 5.358, 8.034], [8.55, 6.158, 10.528], [0.541, 5.108, 10.687], [8.283, 1.693, 0.851], [3.38, 6.851, 9.089], [9.855, 6.387, 2.733], [6.042, 2.137, 6.031]]}}, "run_times": ["melt and quenches on learned NEPs in LAMMPS, and an anneal on PET-MAD-S 1.6, 6 runs (133 to 134 atoms): 8,302 to 13,198 s each on 4 vCPUs (AMD EPYC).", "r²SCAN+rVV10 relaxation in VASP, 5 runs (133 to 134 atoms): 387 to 2,158 s each on 16 vCPUs (AMD EPYC, Intel Xeon).", "r²SCAN response to a field in VASP, 3 runs (133 to 134 atoms): 1,110 to 1,501 s each on 16 vCPUs (AMD EPYC).", "r²SCAN+rVV10 force constants in VASP, 2 runs (133 atoms): 708 to 791 s each on 16 vCPUs (AMD EPYC, Intel Xeon).", "r²SCAN+rVV10 elastic constants in VASP, 5 runs (133 to 134 atoms): 656 to 1,375 s each on 16 vCPUs (AMD EPYC, Intel Xeon).", "HSE06 levels in VASP, 3 runs (133 to 134 atoms): 97 to 156 s each on 16 vCPUs (AMD EPYC).", "r²SCAN optical spectrum in VASP, 3 runs (133 to 134 atoms): 375 to 809 s each on 16 vCPUs (AMD EPYC, Intel Xeon).", "r²SCAN+rVV10 force constants in VASP, with no result: 427 s on 16 vCPUs (AMD EPYC)."]}